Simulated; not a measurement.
{"formula": "MnFe2Al3", "space_group": "Pmmm", "property": "Bader charges", "method": {"name": "r²SCAN, with Bader's analysis of the density", "program": "our DFT code", "known_error": "In our tests on over 100 crystals, our DFT code's and VASP's mean charges of an element differed by 0.01 e in the median, and by about 0.3 e at most, in perchlorates, where our DFT code's match a calculation with all the electrons."}, "notes": ["Sites are numbered by element in the order of the structure's list, and are given only where an element's atoms differ by 0.05 e or more.", "A Bader charge is not an oxidation state: in a salt it's usually smaller, and in an alloy it also counts how the atoms share the space.", "Our own script averages the atoms' charges, and gives any maximum of the density on a bond between two like atoms of a non-metal or metalloid to those atoms.", "Electrons between the atoms, as in an electride, count as an atom's unless the density has a maximum there.", "The remaining notes are on the crystal's structure and ground state.", "r²SCAN puts the magnetic metals Cr, Fe and Co too low in energy beside many of their compounds, so one that has been made can seem unstable, most of all where that element is among its competing phases.", "r²SCAN can give a metal moments that are too large, or that the real one lacks, and can choose the wrong order."], "values": {"mean_charges_e": {"Mn": -0.52, "Fe": -0.93, "Al": 0.79}, "charges_of_unlike_sites_e": {"Al1": 0.87, "Al2": 0.76}, "mean_basin_volumes_Å3": {"Mn": 15.2, "Fe": 16.2, "Al": 10.4}}, "structure": {"cell": {"a": 2.679, "b": 3.67, "c": 8.021}, "sites": [["Mn", "1a", 0, 0, 0], ["Fe", "2q", 0, 0, 0.3359], ["Al", "1h", 0.5, 0.5, 0.5], ["Al", "2t", 0.5, 0.5, 0.1697]], "relaxed_in": "r²SCAN", "starting_structure": "a calculated one from the Alexandria database"}, "ground_state": {"method": "r²SCAN", "program": "our DFT code", "energy_above_hull_meV_per_atom": 2, "magnetic_order": "antiferromagnetic"}, "notes_on_the_results": {"notes": ["The remaining notes are on the crystal's structure and ground state.", "The crystal's relaxation began in space group P4/mmm with 6 atoms in the primitive cell, and didn't keep that symmetry."]}, "run_times": {"this_property": ["Our DFT code, r²SCAN single point with Bader charges (12 atoms, 560 k-points, spin-polarised): 97 s on 4 vCPUs (Intel Xeon)."]}}